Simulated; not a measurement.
{"formula": "Ti2AgN", "space_group": "Cmcm", "property": "relaxed structure and formation energy", "method": {"name": "r²SCAN", "program": "dft", "known_error": "On compounds other than oxides and halides in our tests, it missed measured formation enthalpies by 0.06 eV per atom and volumes by 1.6% on average. Its competing phases and elements may have used any of our builds. Put on one zero, their energies agreed within 0.13 meV per atom in nine of ten, but about one magnetic run in fifty ended in another state."}, "notes": ["A learned potential took the relaxation's first steps, and DFT finished it. No distortion of lower symmetry was looked for, except any that an order of spins or orbitals brings, so the crystal may be unstable against one.", "The hull is built from a list of measured and predicted phases of these elements, in the same method. Most of those were relaxed by a learned potential and then loosely by DFT, which in a few left the potential's cell as it was.", "In our tests the cohesive energies of 22 transition metals missed by 0.4 eV per atom on average, and a compound carries its elements' errors in proportion.", "The states at the Fermi level are averaged over about 0.1 eV.", "A label such as Ti1 counts that element's sites, in the structure's order.", "The formation energy is relative to ω-Ti (lower in r²SCAN than its usual form), fcc Ag and N₂ molecules.", "Our list of phases has no other structure of this formula, so none was compared."], "structure": {"cell": {"a": 2.996, "b": 16.883, "c": 4.25}, "sites": [["Ti", "4c", 0, 0.1189, 0.25], ["Ti", "4c", 0, 0.2856, 0.25], ["Ag", "4c", 0, 0.4527, 0.25], ["N", "4c", 0, 0.7007, 0.25]], "relaxed_in": "r²SCAN", "before_relaxation": {"source": "a calculated one from the Open Quantum Materials Database", "space_group": "Cmcm", "cell": {"a": 3.004, "b": 16.933, "c": 4.27}, "sites": [["Ti", "4c", 0, 0.1182, 0.25], ["Ti", "4c", 0, 0.2851, 0.25], ["Ag", "4c", 0, 0.4519, 0.25], ["N", "4c", 0, 0.7005, 0.25]]}}, "values": {"formation_energy_eV_per_atom": -1.028, "energy_above_hull_meV_per_atom": 65, "cohesive_energy_eV_per_atom": 5.28, "band_gap_eV": 0.0, "states_at_fermi_level_per_eV_per_atom": 0.45, "unenhanced_sommerfeld_coefficient_mJ_per_K2_per_mol_of_atoms": 1.06, "density_g_per_cm3": 6.72, "volume_Å3_per_atom": 13.43, "magnetic_order": "none", "dimensions_of_bonding": 3, "is_polar": false, "nearest_neighbours_Å": {"Ti–N": 2.04, "Ag–Ag": 2.66}, "neighbours": {"Ti1": "2 N at 2.04 Å (95° apart), 7 Ti (1 at 2.82, 2 at 3.00 and 4 at 3.06 Å) and 6 Ag (4 at 2.87 and 2 at 3.18 Å)", "Ti2": "4 N (2 at 2.07 and 2 at 2.14 Å), 11 Ti at 2.82 to 3.06 Å and 1 Ag at 2.82 Å", "Ag": "4 Ag (2 at 2.66 and 2 at 3.00 Å) and 7 Ti (1 at 2.82, 4 at 2.87 and 2 at 3.18 Å)", "N": "6 Ti (2 at 2.04, 2 at 2.07 and 2 at 2.14 Å) [NTi₆ octahedron, angles 86 to 95°]"}, "lowest_mixture_of_other_formulas": [{"formula": "Ti2N", "space_group": "P4_2/mnm", "share_of_atoms": 0.75, "formation_energy_eV_per_atom": -1.458, "structure_is_from": "the Materials Project"}, {"formula": "Ag", "share_of_atoms": 0.25}], "energy_above_that_mixture_meV_per_atom": 65}, "notes_on_the_results": {"notes": ["Through its 2 N, Ti1 shares an edge with 1 Ti, and corners with 8 Ti (Ti–N–Ti 94 to 179°). Through its 4 N, Ti2 shares edges with 5 Ti, and corners with 10 Ti (Ti–N–Ti 93 to 179°). That count leaves out Ag.", "No lower state came from starting with parallel or opposed spins."]}, "run_times": {"relaxation_and_ground_state": ["The learned potential PET-MAD, first guess at the structure, which DFT may not use (8 atoms): 14 s on 4 vCPUs (Intel Xeon).", "r²SCAN single point, 8 runs (8 atoms): from 12 s (384 k-points, light settings) to 36 s (336 k-points, spin-polarised, light settings) on 4 vCPUs (Intel Xeon), summing to 2.9 min.", "r²SCAN single point, 4 runs (16 atoms, spin-polarised, light settings): from 7 s (168 k-points) to 43 s (192 k-points) on 16 vCPUs, summing to 1.7 min.", "r²SCAN relaxation, 2 runs (8 atoms): 10 s (400 k-points, 7 steps) and 11 s (960 k-points, 5 steps) on 16 vCPUs.", "r²SCAN single point with band energies (8 atoms, 450 k-points, bands at 346 k-points): 6 s on 16 vCPUs (AMD EPYC).", "Together these used 46 vCPU-minutes."]}}